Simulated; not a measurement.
{"formula": "Gd2O2BrCl", "space_group": "P4mm", "property": "relaxed structure and formation energy", "method": {"name": "r²SCAN+rVV10", "program": "dft", "known_error": "On layered crystals in our tests, it missed measured formation enthalpies by 0.08 eV per atom and volumes by 1.9% on average. Its competing phases and elements may have used any of our builds. Put on one zero, their energies agreed within 0.13 meV per atom in nine of ten, but about one magnetic run in fifty ended in another state."}, "notes": ["The hull is built from a list of measured and predicted phases of these elements, in the same method. Most of those were relaxed by a learned potential and then loosely by DFT, which in a few left the potential's cell as it was.", "A label such as Gd1 counts that element's sites, in the structure's order.", "Our list of phases has no other structure of this formula, so none was compared.", "The gap in r²SCAN+rVV10 is typically 20 to 30% too narrow, by our tests.", "r²SCAN+rVV10 can choose the wrong magnetic order, or give one to a crystal that really has none."], "structure": {"cell": {"a": 3.906, "c": 7.246}, "sites": [["Gd", "1a", 0, 0, 0], ["Gd", "1b", 0.5, 0.5, 0.3192], ["O", "2c", 0.5, 0, 0.1623], ["Br", "1a", 0, 0, 0.5351], ["Cl", "1b", 0.5, 0.5, 0.8181]], "relaxed_in": "r²SCAN+rVV10", "before_relaxation": {"source": "a calculated one from the Open Quantum Materials Database", "space_group": "P4mm", "cell": {"a": 3.859, "c": 8.071}, "sites": [["Gd", "1a", 0, 0, 0], ["Gd", "1b", 0.5, 0.5, 0.29], ["O", "2c", 0.5, 0, 0.146], ["Br", "1a", 0, 0, 0.4966], ["Cl", "1b", 0.5, 0.5, 0.8224]]}}, "values": {"formation_energy_eV_per_atom": -3.331, "energy_above_hull_meV_per_atom": 9, "cohesive_energy_eV_per_atom": 6.18, "band_gap_eV": 4.31, "gap_is_direct": true, "least_direct_gap_eV": 4.31, "density_g_per_cm3": 6.94, "volume_Å3_per_atom": 18.42, "magnetic_order": "ferrimagnetic", "kind_of_order_is_decided_in_this_method": true, "net_moment_μB_per_formula_unit": 0.0, "dimensions_of_bonding": 3, "is_polar": true, "nearest_neighbours_Å": {"Gd–O": 2.26, "Gd–Cl": 3.06, "Gd–Br": 3.17}, "neighbours": {"Gd1": "4 O at 2.28 Å, 4 Cl at 3.06 Å and 1 Br at 3.37 Å [1 more Br at 3.88 Å]", "Gd2": "4 O at 2.26 Å, 4 Br at 3.17 Å, 4 Gd at 3.60 Å and 2 Cl at 3.61 and 3.63 Å", "O": "4 Gd (2 at 2.26 and 2 at 2.28 Å)", "Br": "5 Gd (4 at 3.17 and 1 at 3.37 Å)", "Cl": "6 Gd (4 at 3.06, 1 at 3.61 and 1 at 3.63 Å)"}, "lowest_mixture_of_other_formulas": [{"formula": "GdOBr", "space_group": "P4/nmm", "share_of_atoms": 0.5, "formation_energy_eV_per_atom": -3.216, "structure_is_from": "the Materials Project"}, {"formula": "GdOCl", "space_group": "P4/nmm", "share_of_atoms": 0.5, "formation_energy_eV_per_atom": -3.466, "structure_is_from": "the Materials Project"}], "energy_above_that_mixture_meV_per_atom": 9}, "notes_on_the_results": {"notes": ["DFT reaches this structure both by itself and after a learned potential has taken the relaxation's first steps. No distortion of lower symmetry was looked for, except any that an order of spins or orbitals brings, so the crystal may be unstable against one.", "Through its 4 O, 1 Br and 4 Cl, Gd1 shares faces with 8 Gd, edges with 4 Gd, and corners with 4 Gd. Through its 4 O, 4 Br and 2 Cl, Gd2 shares faces with 8 Gd, edges with 4 Gd, and corners with 6 Gd.", "The crystal's strongest bonds, judged by their lengths, formed layers before its relaxation, and now form a three-dimensional network. A bond that joins them, Gd–Br, has shortened from 4.06 to 3.37 Å.", "The formation energy is relative to ferromagnetic hcp Gd, O₂ molecules, solid Br₂ and Cl₂ molecules.", "Its opposed Gd moments are equal, as in an antiferromagnet, and it counts as ferrimagnetic only because no symmetry relates their sites.", "The band gap is direct, at Γ. Both edges of the gap belong to the spin of the negative moments."]}, "run_times": {"relaxation_and_ground_state": ["The learned potential PET-OMat, first guess at the structure, which DFT may not use (6 atoms): 15 s on 4 vCPUs (AMD EPYC).", "r²SCAN+rVV10 single point, 24 runs (spin-polarised): from 11 s (12 atoms, 36 k-points, light settings) to 51 s (24 atoms, 25 k-points, light settings) on 4 vCPUs (Intel Xeon), summing to 9.3 min.", "r²SCAN+rVV10 single point, 2 runs (spin-polarised): 16 s (12 atoms, 196 k-points) and 17 s (24 atoms, 32 k-points, light settings) on 16 vCPUs (Intel Xeon).", "r²SCAN+rVV10 relaxation, 5 runs (spin-polarised): from 16 s (6 atoms, 75 k-points, 2 steps) to 36 s (6 atoms, 75 k-points, 7 steps) on 4 vCPUs (Intel Xeon), summing to 1.9 min.", "r²SCAN+rVV10 relaxation (12 atoms, 36 k-points, spin-polarised, 8 steps): 17 s on 16 vCPUs (Intel Xeon).", "r²SCAN+rVV10 single point with band energies (6 atoms, 392 k-points, bands at 78 k-points, spin-polarised): 12 s on 16 vCPUs (Intel Xeon).", "r²SCAN+rVV10 single point with band energies (6 atoms, 392 k-points, bands at 12 k-points, spin-polarised): 28 s on 4 vCPUs (Intel Xeon).", "Together these used 64 vCPU-minutes."]}}